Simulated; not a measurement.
{"material": "amorphous Sc₀.₈Al₀.₂O₁.₅ on Ge", "family": "amorphous insulators on silicon, germanium and other cubic channels", "design": {"channel": "Ge", "host": "Sc", "guest": "Al", "share": 0.2, "nitrogen": 0}, "what": "one periodic stack of amorphous Sc₀.₈Al₀.₂O₁.₅ and Ge(001), with two interfaces", "formula": "Al11Sc43Ge88O97", "method": "A stack is periodic, with two abrupt interfaces on Ge(001), and has no native oxide, interlayer, hydrogen or fixed charge. The insulator has just enough extra anions to take the electrons of the faces' cut bonds. The insulator was melted and quenched between the faces by the learned potential PET-MAD, with every mass set to 25 u, under restraints that keep the channel whole, its back bonds free of anions, the anions apart and the film unpolarised. Then r²SCAN relaxed it for up to about eight steps at one k-point, with the channel's inner planes held, and lined up the two sides by the potentials at their atoms. The insulator's edges are medians over 6 cells of the glass alone, which PET-MAD quenched and r²SCAN relaxed. They are from PBE0 with 1/ε∞ of exact exchange, in one snapshot of PET-MAD's zero-point and 300 K vibrations. The channel's edges are HSE06's at r²SCAN's lattice, with the valence edge raised as spin–orbit coupling raises r²SCAN's. The code is our DFT code, but for the channel's lattice and spin–orbit shift and the glass's ε∞, which are VASP's.", "check_against_measurements": {"summary": "This method failed its check, against internal photoemission from one group on 12 channels and photoemission from seven groups on silicon. Between channels, a change in the insulator's conduction edge over the channel's valence edge was 0.68 eV off (root mean square), where 0.5 was allowed and predicting no change gives 0.70. A change of insulator was 0.69 eV off for electrons, against 0.64, and 0.87 for holes, against 0.92. Without silica, both were about twice as far off as predicting no change. Against internal photoemission, the conduction edges of insulators other than silica lay 0.5 eV too low on silicon, on average, and 0.5 eV too high on germanium. Barriers for holes were 0.7 eV too high on average, and Al₂O₃'s and HfO₂'s on silicon 0.9 to 2.3 eV too high. Nine of the alloy channels weren't compared, SiGe among them. The channel's gap, which the barrier for electrons subtracts, is unchecked, as are the density, the permittivity and the bonds.", "properties": {}}, "caveats": ["The potential feels no long-range field, and it sets where the ions near the interface end up, and so the interface's dipole. Melting eight pairs again in r²SCAN moved their mean barriers by up to 0.7 eV, and the standard errors leave that out.", "A stack has a gap if r²SCAN gives it over 0.3 eV at its one k-point. The others are averaged in, and the mean is unsound if they are the majority.", "By our own rule, a cell is partly crystallised if its cations' strongest Bragg peak is over half a perfect crystal's. Glassy ones have 0.15 to 0.4 of it, and some lie between.", "The hybrid's gaps of these glasses can miss those of real films by about 2 eV either way. Silica's is 9.9 eV against a measured 8.9 (Afanas'ev and Stesmans, 2000)."], "this_stack": {"electron_barrier_ev": 2.803, "hole_barrier_ev": 2.617, "r2scan_gap_at_one_k_point_ev": 0.868}, "mean_of_all_stacks": {"electron_barrier_ev": 2.774, "hole_barrier_ev": 2.645, "percent_with_a_gap": 90.0}, "partly_crystallised": false, "strongest_bragg_peak_of_the_cations": 0.172, "mean_atom_of_the_channel_faces": {"bonds_to_insulator_anions": 2.062, "bonds_to_insulator_cations": 0.062, "bonds_along_the_face": 0.0, "share_with_under_four_bonds": 0.0}, "largest_force_left_ev_angstrom": 0.08, "quench_ps": 13.8, "structure_from_learned_potential": {"lattice_angstrom": [[11.361, 0.0, 0.0], [0.0, 11.361, 0.0], [0.0, 0.0, 31.834]], "sites_fractional": [["Ge", 0.0065, 0.9906, 0.4528], ["Ge", 0.2821, 0.2637, 0.4428], ["Ge", 0.0233, 0.522, 0.4474], ["Ge", 0.2325, 0.7284, 0.4466], ["Ge", 0.5275, 0.0275, 0.4447], ["Ge", 0.744, 0.2453, 0.4404], ["Ge", 0.4876, 0.4739, 0.4513], ["Ge", 0.7824, 0.7892, 0.4543], ["Ge", 0.1334, 0.3799, 0.4037], ["Ge", 0.3864, 0.1286, 0.398], ["Ge", 0.1323, 0.8756, 0.403], ["Ge", 0.3816, 0.6216, 0.4058], ["Ge", 0.6269, 0.3844, 0.4], ["Ge", 0.891, 0.1254, 0.4042], ["Ge", 0.6384, 0.8806, 0.4045], ["Ge", 0.8794, 0.6357, 0.4061], ["Ge", 0.0074, 0.2552, 0.3588], ["Ge", 0.2534, 0.0021, 0.3578], ["Ge", 0.001, 0.7555, 0.3582], ["Ge", 0.2556, 0.5032, 0.358], ["Ge", 0.5073, 0.2559, 0.3551], ["Ge", 0.7584, 0.0046, 0.3581], ["Ge", 0.5051, 0.7523, 0.3608], ["Ge", 0.7559, 0.5103, 0.3588], ["Ge", 0.125, 0.125, 0.3123], ["Ge", 0.375, 0.375, 0.3123], ["Ge", 0.125, 0.625, 0.3123], ["Ge", 0.375, 0.875, 0.3123], ["Ge", 0.625, 0.125, 0.3123], ["Ge", 0.875, 0.375, 0.3123], ["Ge", 0.625, 0.625, 0.3123], ["Ge", 0.875, 0.875, 0.3123], ["Ge", 0.0, 0.0, 0.2677], ["Ge", 0.25, 0.25, 0.2677], ["Ge", 0.0, 0.5, 0.2677], ["Ge", 0.25, 0.75, 0.2677], ["Ge", 0.5, 0.0, 0.2677], ["Ge", 0.75, 0.25, 0.2677], ["Ge", 0.5, 0.5, 0.2677], ["Ge", 0.75, 0.75, 0.2677], ["Ge", 0.125, 0.375, 0.223], ["Ge", 0.375, 0.125, 0.223], ["Ge", 0.125, 0.875, 0.223], ["Ge", 0.375, 0.625, 0.223], ["Ge", 0.625, 0.375, 0.223], ["Ge", 0.875, 0.125, 0.223], ["Ge", 0.625, 0.875, 0.223], ["Ge", 0.875, 0.625, 0.223], ["Ge", 0.0, 0.25, 0.1784], ["Ge", 0.25, 0.0, 0.1784], ["Ge", 0.0, 0.75, 0.1784], ["Ge", 0.25, 0.5, 0.1784], ["Ge", 0.5, 0.25, 0.1784], ["Ge", 0.75, 0.0, 0.1784], ["Ge", 0.5, 0.75, 0.1784], ["Ge", 0.75, 0.5, 0.1784], ["Ge", 0.125, 0.125, 0.1338], ["Ge", 0.375, 0.375, 0.1338], ["Ge", 0.125, 0.625, 0.1338], ["Ge", 0.375, 0.875, 0.1338], ["Ge", 0.625, 0.125, 0.1338], ["Ge", 0.875, 0.375, 0.1338], ["Ge", 0.625, 0.625, 0.1338], ["Ge", 0.875, 0.875, 0.1338], ["Ge", 0.0004, 0.0046, 0.0885], ["Ge", 0.2575, 0.2435, 0.0867], ["Ge", 0.0019, 0.5034, 0.089], ["Ge", 0.2491, 0.7493, 0.09], ["Ge", 0.5028, 0.9985, 0.086], ["Ge", 0.7515, 0.2521, 0.0875], ["Ge", 0.5035, 0.5027, 0.0878], ["Ge", 0.7519, 0.7475, 0.0873], ["Ge", 0.1328, 0.3806, 0.0473], ["Ge", 0.388, 0.1254, 0.0368], ["Ge", 0.131, 0.8799, 0.0463], ["Ge", 0.3801, 0.6355, 0.0456], ["Ge", 0.6452, 0.3927, 0.0419], ["Ge", 0.8755, 0.1272, 0.0424], ["Ge", 0.629, 0.871, 0.0416], ["Ge", 0.8911, 0.636, 0.0421], ["Ge", 0.9956, 0.2743, 0.0035], ["Ge", 0.2699, 0.9714, 0.9972], ["Ge", 0.9947, 0.7856, 0.9975], ["Ge", 0.2712, 0.4924, 0.0027], ["Ge", 0.5107, 0.2822, 0.9969], ["Ge", 0.7685, 0.984, 0.998], ["Ge", 0.492, 0.7579, 0.9941], ["Ge", 0.7918, 0.5051, 0.9927], ["O", 0.9977, 0.5258, 0.6909], ["O", 0.5005, 0.9756, 0.4962], ["O", 0.0704, 0.243, 0.9559], ["O", 0.9994, 0.292, 0.7242], ["O", 0.2457, 0.7893, 0.8993], ["O", 0.797, 0.5154, 0.7481], ["O", 0.6601, 0.9313, 0.8361], ["O", 0.7693, 0.5781, 0.9438], ["O", 0.8774, 0.8797, 0.981], ["O", 0.0537, 0.0247, 0.508], ["Sc", 0.5183, 0.267, 0.7587], ["Sc", 0.1617, 0.7377, 0.779], ["O", 0.4845, 0.512, 0.7135], ["O", 0.86, 0.0805, 0.8577], ["Sc", 0.2644, 0.7577, 0.6884], ["Sc", 0.7067, 0.1023, 0.8233], ["O", 0.9199, 0.7051, 0.6224], ["O", 0.5132, 0.7696, 0.5414], ["Sc", 0.8373, 0.3237, 0.7501], ["Al", 0.9015, 0.0219, 0.6235], ["Al", 0.2099, 0.4917, 0.6283], ["O", 0.8685, 0.6227, 0.8351], ["O", 0.0531, 0.1362, 0.8055], ["O", 0.8947, 0.8918, 0.4704], ["O", 0.1087, 0.5871, 0.6054], ["O", 0.3753, 0.863, 0.9771], ["O", 0.426, 0.7231, 0.6579], ["O", 0.192, 0.8287, 0.6263], ["Sc", 0.9114, 0.6938, 0.8934], ["O", 0.8156, 0.1923, 0.7875], ["O", 0.5906, 0.809, 0.7695], ["Sc", 0.678, 0.3359, 0.8908], ["Sc", 0.6224, 0.2301, 0.524], ["O", 0.1144, 0.807, 0.7165], ["Sc", 0.8523, 0.7458, 0.5633], ["Al", 0.1235, 0.8845, 0.9095], ["O", 0.3429, 0.26, 0.9019], ["O", 0.56, 0.3138, 0.9456], ["O", 0.5359, 0.5918, 0.5917], ["Sc", 0.5035, 0.4102, 0.5829], ["O", 0.2463, 0.5154, 0.9485], ["O", 0.9342, 0.3916, 0.5835], ["O", 0.7715, 0.2957, 0.4918], ["O", 0.8542, 0.3298, 0.8902], ["O", 0.6537, 0.6577, 0.6777], ["O", 0.056, 0.7604, 0.9477], ["Sc", 0.5346, 0.7679, 0.712], ["Sc", 0.456, 0.1448, 0.8605], ["O", 0.1066, 0.3761, 0.6425], ["O", 0.9969, 0.8388, 0.8775], ["Sc", 0.2088, 0.6155, 0.8919], ["O", 0.1408, 0.0187, 0.8752], ["O", 0.6103, 0.8833, 0.6707], ["Sc", 0.3839, 0.8826, 0.5291], ["O", 0.6835, 0.347, 0.5683], ["Sc", 0.9599, 0.8791, 0.7288], ["O", 0.1903, 0.9984, 0.95], ["O", 0.1071, 0.8966, 0.796], ["O", 0.3379, 0.0547, 0.6341], ["O", 0.3852, 0.901, 0.7075], ["Sc", 0.5339, 0.771, 0.612], ["Al", 0.3578, 0.0182, 0.7437], ["O", 0.2196, 0.3718, 0.7222], ["O", 0.2648, 0.5662, 0.6741], ["O", 0.0596, 0.0209, 0.603], ["Sc", 0.0344, 0.5262, 0.8209], ["O", 0.8652, 0.7388, 0.7132], ["O", 0.885, 0.9385, 0.6694], ["O", 0.6247, 0.1485, 0.4605], ["O", 0.6419, 0.0902, 0.5554], ["O", 0.4633, 0.121, 0.724], ["O", 0.5687, 0.4045, 0.6424], ["O", 0.3045, 0.1848, 0.8267], ["O", 0.4175, 0.4091, 0.7917], ["Sc", 0.6444, 0.921, 0.5478], ["O", 0.5566, 0.5047, 0.5], ["Sc", 0.4134, 0.8304, 0.9101], ["Al", 0.0052, 0.95, 0.5542], ["Al", 0.9197, 0.6026, 0.7302], ["O", 0.3452, 0.4512, 0.6077], ["O", 0.7999, 0.4217, 0.6576], ["Al", 0.1806, 0.1158, 0.526], ["O", 0.582, 0.8297, 0.9395], ["O", 0.7184, 0.0415, 0.9512], ["O", 0.128, 0.6265, 0.4667], ["Sc", 0.5204, 0.5191, 0.8329], ["Sc", 0.0257, 0.2557, 0.6033], ["O", 0.3089, 0.6813, 0.7474], ["Sc", 0.9358, 0.5148, 0.6299], ["O", 0.4821, 0.6434, 0.955], ["Sc", 0.209, 0.0354, 0.8129], ["O", 0.2605, 0.0041, 0.5553], ["O", 0.6537, 0.6164, 0.8107], ["O", 0.666, 0.4012, 0.8298], ["O", 0.099, 0.2917, 0.8768], ["Sc", 0.4123, 0.4259, 0.9251], ["O", 0.7296, 0.7775, 0.5076], ["O", 0.2861, 0.8013, 0.49], ["O", 0.173, 0.6373, 0.8314], ["O", 0.9065, 0.3947, 0.9787], ["O", 0.8997, 0.402, 0.8064], ["Sc", 0.6185, 0.6318, 0.5374], ["Sc", 0.7427, 0.7766, 0.813], ["Sc", 0.9345, 0.2352, 0.8374], ["O", 0.7513, 0.7739, 0.8854], ["O", 0.3861, 0.3614, 0.4669], ["Sc", 0.6643, 0.48, 0.6963], ["Al", 0.0846, 0.3979, 0.6974], ["Sc", 0.6222, 0.6612, 0.9125], ["O", 0.5649, 0.4912, 0.8944], ["O", 0.4914, 0.7303, 0.8642], ["Sc", 0.2689, 0.3508, 0.8419], ["O", 0.9535, 0.4656, 0.4904], ["O", 0.8701, 0.1721, 0.624], ["Al", 0.0773, 0.7363, 0.6059], ["Al", 0.2189, 0.9797, 0.6105], ["O", 0.3831, 0.3809, 0.9903], ["O", 0.1278, 0.2221, 0.5584], ["O", 0.4625, 0.9754, 0.8798], ["O", 0.6291, 0.1712, 0.8773], ["O", 0.225, 0.0941, 0.7492], ["Sc", 0.4933, 0.027, 0.6717], ["Sc", 0.1815, 0.1655, 0.9108], ["Sc", 0.4985, 0.865, 0.8192], ["O", 0.1473, 0.392, 0.8013], ["O", 0.0312, 0.7986, 0.5573], ["O", 0.0277, 0.6227, 0.7682], ["O", 0.7909, 0.5848, 0.5517], ["Sc", 0.3278, 0.5035, 0.7413], ["O", 0.4944, 0.9349, 0.5874], ["O", 0.8591, 0.9518, 0.5732], ["O", 0.5753, 0.152, 0.6365], ["Sc", 0.8387, 0.4223, 0.5336], ["O", 0.2383, 0.1577, 0.4787], ["Sc", 0.6706, 0.9424, 0.9027], ["Sc", 0.7734, 0.788, 0.6608], ["Sc", 0.7122, 0.2852, 0.6279], ["O", 0.6633, 0.3214, 0.7294], ["Sc", 0.9964, 0.384, 0.917], ["Sc", 0.4425, 0.5454, 0.6529], ["Sc", 0.972, 0.9624, 0.832], ["Al", 0.7731, 0.5095, 0.8092], ["O", 0.704, 0.7939, 0.5944], ["O", 0.8689, 0.8832, 0.7867], ["O", 0.543, 0.1561, 0.8039], ["O", 0.035, 0.5455, 0.892], ["O", 0.4665, 0.2564, 0.5525], ["O", 0.3392, 0.4956, 0.8718], ["Sc", 0.4687, 0.1134, 0.5893], ["O", 0.3641, 0.9511, 0.7943], ["Sc", 0.1394, 0.2437, 0.7619]]}, "structure_after_r2scan": {"lattice_angstrom": [[11.361, 0.0, 0.0], [0.0, 11.361, 0.0], [0.0, 0.0, 31.834]], "sites_fractional": [["Ge", 0.9891, 0.9751, 0.4517], ["Ge", 0.2668, 0.2514, 0.4425], ["Ge", 0.0093, 0.5126, 0.4477], ["Ge", 0.2186, 0.7169, 0.4451], ["Ge", 0.5133, 0.0156, 0.4434], ["Ge", 0.7301, 0.232, 0.4403], ["Ge", 0.474, 0.4597, 0.4499], ["Ge", 0.7654, 0.7774, 0.4535], ["Ge", 0.1228, 0.3735, 0.4043], ["Ge", 0.3746, 0.1207, 0.3978], ["Ge", 0.1223, 0.8673, 0.4026], ["Ge", 0.3728, 0.6138, 0.4061], ["Ge", 0.6195, 0.3749, 0.4001], ["Ge", 0.8823, 0.1191, 0.4049], ["Ge", 0.628, 0.8734, 0.4036], ["Ge", 0.87, 0.6275, 0.4062], ["Ge", 0.001, 0.2492, 0.3584], ["Ge", 0.2454, 0.9948, 0.3569], ["Ge", 0.9926, 0.7489, 0.3576], ["Ge", 0.2488, 0.4963, 0.3579], ["Ge", 0.4997, 0.248, 0.355], ["Ge", 0.7525, 0.9987, 0.3579], ["Ge", 0.4978, 0.7449, 0.3598], ["Ge", 0.7489, 0.5031, 0.3582], ["Ge", 0.125, 0.125, 0.3123], ["Ge", 0.375, 0.375, 0.3123], ["Ge", 0.125, 0.625, 0.3123], ["Ge", 0.375, 0.875, 0.3123], ["Ge", 0.625, 0.125, 0.3123], ["Ge", 0.875, 0.375, 0.3123], ["Ge", 0.625, 0.625, 0.3123], ["Ge", 0.875, 0.875, 0.3123], ["Ge", 0.0, 0.0, 0.2677], ["Ge", 0.25, 0.25, 0.2677], ["Ge", 0.0, 0.5, 0.2677], ["Ge", 0.25, 0.75, 0.2677], ["Ge", 0.5, 0.0, 0.2677], ["Ge", 0.75, 0.25, 0.2677], ["Ge", 0.5, 0.5, 0.2677], ["Ge", 0.75, 0.75, 0.2677], ["Ge", 0.125, 0.375, 0.223], ["Ge", 0.375, 0.125, 0.223], ["Ge", 0.125, 0.875, 0.223], ["Ge", 0.375, 0.625, 0.223], ["Ge", 0.625, 0.375, 0.223], ["Ge", 0.875, 0.125, 0.223], ["Ge", 0.625, 0.875, 0.223], ["Ge", 0.875, 0.625, 0.223], ["Ge", 0.0, 0.25, 0.1784], ["Ge", 0.25, 0.0, 0.1784], ["Ge", 0.0, 0.75, 0.1784], ["Ge", 0.25, 0.5, 0.1784], ["Ge", 0.5, 0.25, 0.1784], ["Ge", 0.75, 0.0, 0.1784], ["Ge", 0.5, 0.75, 0.1784], ["Ge", 0.75, 0.5, 0.1784], ["Ge", 0.125, 0.125, 0.1338], ["Ge", 0.375, 0.375, 0.1338], ["Ge", 0.125, 0.625, 0.1338], ["Ge", 0.375, 0.875, 0.1338], ["Ge", 0.625, 0.125, 0.1338], ["Ge", 0.875, 0.375, 0.1338], ["Ge", 0.625, 0.625, 0.1338], ["Ge", 0.875, 0.875, 0.1338], ["Ge", 0.9998, 0.0046, 0.0891], ["Ge", 0.2534, 0.2466, 0.0871], ["Ge", 0.9999, 0.503, 0.0895], ["Ge", 0.2512, 0.7475, 0.0897], ["Ge", 0.4977, 0.0003, 0.0866], ["Ge", 0.7499, 0.2535, 0.088], ["Ge", 0.5003, 0.5045, 0.0874], ["Ge", 0.749, 0.7486, 0.0877], ["Ge", 0.1318, 0.3853, 0.0464], ["Ge", 0.3757, 0.1221, 0.0371], ["Ge", 0.1272, 0.8771, 0.0469], ["Ge", 0.387, 0.6434, 0.0427], ["Ge", 0.6377, 0.3886, 0.0414], ["Ge", 0.8757, 0.1295, 0.0433], ["Ge", 0.6275, 0.8771, 0.0425], ["Ge", 0.8828, 0.6307, 0.0426], ["Ge", 0.9957, 0.2729, 0.0045], ["Ge", 0.2571, 0.9704, 0.9952], ["Ge", 0.9857, 0.7819, 0.0007], ["Ge", 0.2714, 0.498, 0.0025], ["Ge", 0.4971, 0.2762, 1.0], ["Ge", 0.7681, 0.9879, 0.9996], ["Ge", 0.5007, 0.7758, 0.989], ["Ge", 0.7842, 0.4985, 0.9926], ["O", 0.9609, 0.4953, 0.6909], ["O", 0.4832, 0.966, 0.4951], ["O", 0.0588, 0.2325, 0.956], ["O", 0.9575, 0.2596, 0.7231], ["O", 0.2189, 0.7581, 0.8986], ["O", 0.7629, 0.4809, 0.7493], ["O", 0.6081, 0.9032, 0.8365], ["O", 0.7578, 0.568, 0.9431], ["O", 0.8721, 0.8787, 0.9842], ["O", 0.0319, 0.0075, 0.5072], ["Sc", 0.4796, 0.2392, 0.7569], ["Sc", 0.1283, 0.7049, 0.7771], ["O", 0.4489, 0.4698, 0.7117], ["O", 0.8076, 0.0279, 0.8598], ["Sc", 0.2307, 0.7292, 0.6866], ["Sc", 0.6554, 0.0687, 0.8204], ["O", 0.8894, 0.6816, 0.6222], ["O", 0.4893, 0.757, 0.5399], ["Sc", 0.7976, 0.288, 0.751], ["Al", 0.8715, 0.997, 0.6235], ["Al", 0.1784, 0.464, 0.6275], ["O", 0.8372, 0.5721, 0.8383], ["O", 0.0064, 0.0988, 0.8052], ["O", 0.8778, 0.8779, 0.4701], ["O", 0.0785, 0.5646, 0.6067], ["O", 0.3658, 0.864, 0.9772], ["O", 0.3938, 0.6956, 0.6568], ["O", 0.1609, 0.8078, 0.6255], ["Sc", 0.8759, 0.6515, 0.893], ["O", 0.7725, 0.1556, 0.7886], ["O", 0.5433, 0.7771, 0.771], ["Sc", 0.641, 0.2987, 0.8923], ["Sc", 0.5971, 0.2108, 0.5229], ["O", 0.0792, 0.7706, 0.715], ["Sc", 0.8241, 0.7274, 0.5636], ["Al", 0.0925, 0.8476, 0.9082], ["O", 0.3197, 0.2419, 0.9007], ["O", 0.5348, 0.2828, 0.9464], ["O", 0.5059, 0.5746, 0.5899], ["Sc", 0.4751, 0.3944, 0.5787], ["O", 0.2421, 0.5075, 0.9478], ["O", 0.9029, 0.3709, 0.5829], ["O", 0.7516, 0.2785, 0.4924], ["O", 0.8124, 0.2919, 0.8923], ["O", 0.6177, 0.6297, 0.6799], ["O", 0.0404, 0.7489, 0.9509], ["Sc", 0.4972, 0.7429, 0.7115], ["Sc", 0.4162, 0.1119, 0.8633], ["O", 0.0748, 0.3486, 0.642], ["O", 0.9709, 0.7896, 0.876], ["Sc", 0.1839, 0.5851, 0.8895], ["O", 0.0923, 0.9784, 0.8745], ["O", 0.5756, 0.8569, 0.671], ["Sc", 0.3632, 0.8736, 0.5275], ["O", 0.6548, 0.3299, 0.5664], ["Sc", 0.9277, 0.8447, 0.7313], ["O", 0.1803, 0.9867, 0.9472], ["O", 0.0562, 0.8636, 0.7907], ["O", 0.3068, 0.0334, 0.6339], ["O", 0.3463, 0.8747, 0.7053], ["Sc", 0.5002, 0.7508, 0.6105], ["Al", 0.3164, 0.9887, 0.7424], ["O", 0.175, 0.343, 0.7241], ["O", 0.2346, 0.5337, 0.6739], ["O", 0.0297, 0.9999, 0.6021], ["Sc", 0.0023, 0.4909, 0.8216], ["O", 0.8312, 0.707, 0.7135], ["O", 0.8528, 0.91, 0.6688], ["O", 0.6099, 0.1355, 0.4592], ["O", 0.6171, 0.0748, 0.5569], ["O", 0.4258, 0.0904, 0.7244], ["O", 0.5373, 0.3819, 0.6389], ["O", 0.2481, 0.1422, 0.8375], ["O", 0.3799, 0.3718, 0.7911], ["Sc", 0.6212, 0.9059, 0.5487], ["O", 0.536, 0.4886, 0.5], ["Sc", 0.3824, 0.808, 0.912], ["Al", 0.977, 0.9305, 0.5526], ["Al", 0.8836, 0.5702, 0.7308], ["O", 0.3143, 0.4295, 0.6056], ["O", 0.765, 0.3961, 0.6564], ["Al", 0.1569, 0.1011, 0.5252], ["O", 0.5667, 0.8319, 0.9373], ["O", 0.7172, 0.0343, 0.9515], ["O", 0.1162, 0.6152, 0.4665], ["Sc", 0.4909, 0.4857, 0.8342], ["Sc", 0.992, 0.2318, 0.6017], ["O", 0.2761, 0.6511, 0.7451], ["Sc", 0.9022, 0.4918, 0.6295], ["O", 0.4698, 0.6493, 0.9557], ["Sc", 0.1641, 0.9995, 0.8122], ["O", 0.2359, 0.9898, 0.5551], ["O", 0.6219, 0.5821, 0.8122], ["O", 0.6295, 0.3646, 0.8304], ["O", 0.0418, 0.2437, 0.8759], ["Sc", 0.3855, 0.3973, 0.9244], ["O", 0.7084, 0.7639, 0.5065], ["O", 0.2652, 0.7945, 0.4886], ["O", 0.1445, 0.6037, 0.829], ["O", 0.8952, 0.3854, 0.9794], ["O", 0.8659, 0.3602, 0.8069], ["Sc", 0.5933, 0.6181, 0.5365], ["Sc", 0.6913, 0.7513, 0.8128], ["Sc", 0.8899, 0.1946, 0.8398], ["O", 0.7258, 0.751, 0.8817], ["O", 0.3747, 0.3464, 0.4657], ["Sc", 0.6305, 0.4505, 0.6956], ["Al", 0.0445, 0.3655, 0.6965], ["Sc", 0.5941, 0.6459, 0.9097], ["O", 0.5391, 0.4676, 0.8962], ["O", 0.4627, 0.7043, 0.8663], ["Sc", 0.2541, 0.3235, 0.8371], ["O", 0.9337, 0.4572, 0.4901], ["O", 0.8385, 0.1473, 0.6231], ["Al", 0.0466, 0.7137, 0.6058], ["Al", 0.1891, 0.9589, 0.6096], ["O", 0.3763, 0.3798, 0.9917], ["O", 0.0976, 0.2042, 0.5573], ["O", 0.3931, 0.9443, 0.8744], ["O", 0.5941, 0.1261, 0.8786], ["O", 0.19, 0.0734, 0.7512], ["Sc", 0.459, 0.0022, 0.6709], ["Sc", 0.1531, 0.1341, 0.9035], ["Sc", 0.4476, 0.8364, 0.8207], ["O", 0.1144, 0.3548, 0.8047], ["O", 0.0021, 0.7788, 0.5573], ["O", 0.9915, 0.5897, 0.7688], ["O", 0.7632, 0.5677, 0.5514], ["Sc", 0.2905, 0.4741, 0.7371], ["O", 0.4672, 0.9185, 0.5871], ["O", 0.83, 0.9306, 0.572], ["O", 0.5424, 0.1302, 0.6373], ["Sc", 0.8139, 0.4081, 0.532], ["O", 0.2201, 0.1467, 0.479], ["Sc", 0.678, 0.9401, 0.9006], ["Sc", 0.7396, 0.7621, 0.6615], ["Sc", 0.6796, 0.2615, 0.6253], ["O", 0.6269, 0.2904, 0.7289], ["Sc", 0.9618, 0.3492, 0.9163], ["Sc", 0.4127, 0.5178, 0.651], ["Sc", 0.9301, 0.9168, 0.8332], ["Al", 0.7398, 0.4719, 0.8104], ["O", 0.6733, 0.7723, 0.5948], ["O", 0.823, 0.8463, 0.7875], ["O", 0.4929, 0.132, 0.8053], ["O", 0.0135, 0.509, 0.892], ["O", 0.44, 0.2367, 0.5513], ["O", 0.3158, 0.4668, 0.8693], ["Sc", 0.4383, 0.0965, 0.5894], ["O", 0.3123, 0.9111, 0.7907], ["Sc", 0.0913, 0.2145, 0.7635]]}, "definitions": "The barrier for holes is the channel's valence edge less the insulator's, and that for electrons is the insulator's conduction edge less the channel's. By our own rule, the glass's valence edge passes over one filled level for every 20 anions, which in oxides usually puts it 0.2 to 0.7 eV under the highest, and with nitrogen can put it further. Its conduction edge passes over up to as many empty levels that are spread over fewer than ten atoms.", "run_times": ["r²SCAN and HSE06 on the channel's crystal in our DFT code (8 atoms): 44 s on 16 vCPUs (Intel Xeon).", "melt, quench and vibrations of the glass with PET-MAD, 6 runs (110 atoms): 2,242 to 2,596 s each on 4 vCPUs (AMD EPYC).", "r²SCAN relaxation of the glass in our DFT code, 6 runs (110 atoms): 73 to 520 s each on 16 vCPUs (AMD EPYC, Intel Xeon).", "levels of the glass in our DFT code, once with HSE06 and twice with dielectric-dependent PBE0, 6 runs (110 atoms): 226 to 497 s each on 16 vCPUs (AMD EPYC, Intel Xeon).", "melt and quench of the insulator on the channel with PET-MAD, 10 runs (239 atoms): 478 to 1,425 s each on 16 vCPUs (AMD EPYC, Intel Xeon).", "r²SCAN relaxation of the stack in our DFT code, 10 runs (239 atoms): 214 to 675 s each on 16 vCPUs (AMD EPYC, Intel Xeon)."]}